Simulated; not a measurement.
{"formula": "Sc2Zn3Ga", "space_group": "Fmmm", "property": "plasma frequency and Fermi velocity", "method": {"name": "r²SCAN", "program": "The DFT code and BoltzTraP2 26.3.1", "known_error": "In our tests on 28 metals, its plasma frequencies missed the measured ones by 13% in the median and were mostly too high, most of all in the magnets Fe and FeSn, at 1.7 and 2.6 times the measured."}, "notes": ["BoltzTraP2 interpolated the bands from 3030 irreducible k-points. The sums over the Fermi surface are at 300 K, without spin–orbit coupling. The plasma frequency is Drude's, unscreened. All electrons are taken to have one mean free path λ, which isn't calculated. Correlations that make electrons heavier are left out.", "These are the figures of the magnetic order that is given, and can change much with that order."], "caution": "The crystal's structure or ground state is in some doubt; see the notes after the results.", "structure": {"cell": {"a": 6.444, "b": 8.599, "c": 14.887}, "sites": [["Sc", "8f", 0.25, 0.25, 0.25], ["Sc", "8g", 0.2478, 0, 0], ["Zn", "8i", 0, 0, 0.1659], ["Zn", "16m", 0, 0.2495, 0.0828], ["Ga", "8i", 0, 0, 0.3339]], "relaxed_in": "r²SCAN", "starting_structure": "a calculated one from the Alexandria database"}, "values": {"plasma_frequency_eV": 4.22, "rms_fermi_velocity_1e5_m_per_s": 4.82, "resistivity_times_mean_free_path_1e-16_ohm_m2": 14.2, "lowest_plasma_frequency_eV": 3.8, "highest_plasma_frequency_eV": 4.72, "resistivity_times_mean_free_path_along_best_axis_1e-16_ohm_m2": 11.4, "resistivity_times_mean_free_path_along_worst_axis_1e-16_ohm_m2": 17.4, "spin_polarisation_of_current_percent": 2}, "ground_state": {"method": "r²SCAN", "program": "dft", "energy_above_hull_meV_per_atom": 15, "magnetic_order": "ferromagnetic", "kind_of_order_is_decided_in_this_method": false}, "notes_on_the_results": {"notes": ["The plasma frequency is 4.72 eV along a, 4.10 along b and 3.80 along c, with a root mean square of 4.22.", "The resistivity times λ is 11.4 × 10⁻¹⁶ Ω m² along a, 15.1 along b and 17.4 along c, with a harmonic mean of 14.2.", "The mean plasma frequency is 3.02 eV for the majority spin and 2.95 eV for the minority spin, which add in squares. In these sums the two spins have 0.30 and 0.21 states per eV and atom, with root-mean-square velocities of 4.51 and 5.22 × 10⁵ m/s. With one relaxation time, the current's spin polarisation is 2%, in favour of the majority spin.", "The remaining notes are on the crystal's structure and ground state.", "The magnetic order is undecided, since the lowest states are too close to rank with confidence. DFT often gives a metal weak moments that the real one lacks, so this one's may not be real."]}, "run_times": {"this_property": ["r²SCAN single point with band energies, 12 runs (12 atoms, 504 k-points, spin-polarised): from 31 s (bands at 195 k-points) to 81 s (bands at 1,010 k-points) on 16 vCPUs (AMD EPYC), summing to 12 min.", "BoltzTraP2, band interpolation and Boltzmann transport, 5 runs (12 atoms, 14 bands): from 6 s (77 irreducible k-points) to 56 s (3,030 irreducible k-points) on 4 vCPUs (Intel Xeon), summing to 94 s.", "Together these used 3.3 vCPU-hours."]}}